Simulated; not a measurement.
{"material": "amorphous In₂O₃", "defect": "In vacancy", "method": "These results are calculated by density functional theory, in the hybrid HSE06 unless a key names another functional. The film is modelled by 6 periodic cells, with no surface, which were chosen from 8 for a low energy and a wide gap. First the learned potential PET-MAD-S 1.6 quenched them from the melt at about 60 K/ps, with springs to keep hot anions from pairing. r²SCAN then aged each by keeping whichever of over 100 local disturbances lowered it, and r²SCAN+rVV10 relaxed it to zero stress. Plain r²SCAN then relaxed its atoms once more. Each site is a random In atom of a cell. The film only relaxes about the defect, and isn't melted or annealed with it. The search can move the defect by a bond or more, and to another place at each charge. Our plane-wave PAW DFT code relaxed each charge at fixed volume and spin, first in r²SCAN (500 eV) from distorted starts and from the neighbouring charges' structures, and then in HSE06 (450 eV) from the best of those, at the k-point (¼, ¼, ¼), with Γ too for the band edges. Spin–orbit coupling and zero-point motion are left out. Charged cells have Kumagai and Oba's correction, and vertical levels that of Gake et al., both in our own code, with the film's dielectric constants from perturbation theory in r²SCAN, at Γ in one to three of its cells.", "known_error": "In our tests, mostly on vacancies, H and main-group guests in oxides and nitrides, a site's thermodynamic level in HSE06 moved by 0.05 eV in VASP at the same structures (root mean square), by 0.2 in a cell four times as large, and by 0.2 with 60% more starts, which moved a mean of six sites by 0.1. Most hardly moved, and a few by 1 eV or more. Those starts moved HSE06's vertical levels by 0.4 eV, and formation energies in both HSE06 and r²SCAN by 0.2, apart from two sites in Si₃N₄. Where we compared them, HSE06's gaps of such cells lay from about 1.5 eV under measured ones (SiO₂ and AlN) to about 1 over (Nb₂O₅), so whether a level near an edge is in a real film's gap isn't settled.", "check_against_measurements": "In HSE06, eleven vertical levels in amorphous oxides were 0.9 eV from measured absorption, photoemission and detrapping energies (root mean square), which misses our bar of 0.6, though an absorption also has the attraction that these leave out. The error in a change was 1.2 eV, against 2.1 for predicting none. HSE06's thermodynamic levels in two silicate glasses failed against redox potentials in melts: under 80% of pairs were in order, and changes were worse than predicting none. A melt compensates each charge and these cells don't, and the errors follow the defect's charge, by about 1 eV for each unit.", "definitions": "A level is the Fermi level at which two relaxed charges are equal in energy, whatever barrier lies between them. A vertical level keeps the atoms of its first charge, and has no attraction between electron and hole. Each method's edges are its own highest filled and lowest empty levels of the same cell with nothing added. They can be tail states, and they and the film's own traps can lie on the miscoordinated atoms that a fast quench leaves. U is the level at which a charge gains an electron less that at which it loses one. It is given only at sites where every carrier is on or beside the defect, so its mean needn't be the difference of the mean levels. A carrier counts as spread if under about half of it lies in a sphere of 15 atoms' volume. So small a cell can't hold a shallow, hydrogen-like state. A state with no unpaired electron is spin-restricted. Each method has its own state of each charge, which is the lowest that it found, except that one with a spread carrier has to be 0.7 eV lower to count, and one with a carrier trapped elsewhere 0.5 eV. Charges that weren't tried can be lower, as the film itself can trap further carriers. A bond is any contact within 0.45 Å of the covalent radii's sum that no third atom bridges at over 80°. Formation energies have the Fermi level at the method's own valence edge, and exchange atoms with tetragonal In. They leave out what the glass itself gained, where undoing the defect shows a gain. An atom's spin or share is that in its Voronoi cell.", "charges_tried": ["−1", "−2", "−3"], "site": "3 of 6", "place_angstrom": [10.21, 9.56, 6.38], "bonds_of_the_In_that_was_there_in_r2scan": "O at 2.11, O at 2.18, O at 2.18, O at 2.26, O at 2.30, O at 2.31, O at 2.50 Å", "the_host_cells_atoms_by_number_of_bonds_in_r2scan": {"In": {"5": 12, "6": 27, "7": 3}, "O": {"3": 9, "4": 54}}, "structure_before_relaxing_made_from_the_r2scan_host": {"lattice_angstrom": [[11.157, -0.24, 0.018], [-0.244, 11.034, -0.193], [0.017, -0.194, 11.084]], "positions_angstrom": {"In1": [0.47, 8.95, 3.51], "In2": [3.55, 8.64, 10.26], "In3": [1.09, 5.48, 7.4], "In4": [9.21, 4.5, 9.95], "In5": [7.95, 6.46, 6.85], "In6": [1.01, 10.67, 9.83], "In7": [0.74, 6.39, 1.38], "In8": [0.86, 4.03, 4.41], "In9": [8.56, 1.21, 9.35], "In10": [11.67, 1.39, 7.48], "In11": [6.11, 6.5, 10.21], "In12": [6.25, 3.25, 8.93], "In13": [3.61, 3.58, 2.26], "In14": [5.99, 6.28, 3.59], "In15": [4.14, 3.35, 5.49], "In16": [9.55, 10.64, 0.84], "In17": [5.46, 0.88, 3.47], "In18": [9.49, 3.65, 6.98], "In19": [9.84, 6.18, 4.03], "In20": [6.58, 3.97, 1.04], "In21": [2.51, 0.36, 5.22], "In22": [7.52, 0.49, 6.23], "In23": [6.46, 9.7, 0.56], "In24": [8.75, 7.3, 1.02], "In25": [5.17, 8.95, 5.55], "In26": [7.95, 8.87, 3.91], "In27": [1.12, 2.9, 10.88], "In28": [4.37, 0.89, 0.36], "In29": [7.74, 9.24, 8.67], "In30": [1.61, 0.7, 2.09], "In31": [5.0, 0.0, 8.32], "In32": [10.63, 7.41, 9.22], "In33": [3.22, 5.49, 10.63], "In34": [4.6, 6.03, 7.37], "In35": [2.7, 6.57, 4.72], "In36": [7.37, 3.56, 4.64], "In37": [2.17, 9.01, 7.15], "In38": [3.51, 8.71, 2.14], "In39": [9.76, 3.06, 2.04], "In40": [10.11, 0.87, 4.12], "In41": [3.2, 2.87, 8.47], "O42": [4.48, 7.74, 3.77], "O43": [10.48, 7.41, 2.28], "O44": [2.34, 7.29, 11.41], "O45": [11.59, 2.15, 3.17], "O46": [0.45, 10.48, 7.79], "O47": [2.77, 2.06, 6.6], "O48": [2.87, 4.49, 3.97], "O49": [7.67, 5.64, 0.16], "O50": [9.03, -0.25, 7.83], "O51": [0.63, 6.06, 5.23], "O52": [3.76, 10.48, 6.22], "O53": [8.0, 10.67, 10.46], "O54": [8.98, 1.17, 2.35], "O55": [1.64, 1.67, 9.26], "O56": [5.71, 4.85, 5.12], "O57": [0.26, 1.12, 0.41], "O58": [8.79, 10.46, 4.99], "O59": [6.82, 1.4, 8.03], "O60": [1.27, 7.44, 8.21], "O61": [9.19, 7.98, 7.71], "O62": [7.86, 4.43, 8.14], "O63": [9.8, 8.12, 4.79], "O64": [3.57, 1.82, 3.9], "O65": [5.04, 8.04, 0.63], "O66": [2.92, 9.96, 8.8], "O67": [5.2, 10.19, 10.09], "O68": [8.83, 2.22, 5.49], "O69": [5.4, 2.26, 1.7], "O70": [1.91, 7.46, 2.98], "O71": [3.68, 7.68, 6.34], "O72": [5.12, 5.07, 2.12], "O73": [2.73, 2.16, 1.0], "O74": [2.94, 5.16, 6.44], "O75": [2.05, 4.72, 1.01], "O76": [7.92, 3.87, 2.69], "O77": [4.59, 1.72, 9.54], "O78": [6.85, 7.59, 5.31], "O79": [4.83, 3.87, 7.57], "O80": [2.47, 10.46, 0.33], "O81": [7.9, 6.83, 2.96], "O82": [4.1, 6.83, 9.28], "O83": [-0.35, 10.62, 2.59], "O84": [10.3, 5.34, 8.24], "O85": [6.23, 9.78, 7.26], "O86": [6.24, 10.34, 4.36], "O87": [10.07, 2.36, 8.57], "O88": [10.81, 4.73, 2.88], "O89": [7.68, 2.82, 10.48], "O90": [2.0, 4.4, 9.26], "O91": [10.4, 3.61, 0.18], "O92": [8.73, 5.08, 5.48], "O93": [10.6, 9.11, 10.46], "O94": [0.36, 3.59, 6.43], "O95": [6.38, 6.82, 8.09], "O96": [7.57, 8.02, 10.38], "O97": [6.04, 2.02, 5.14], "O98": [8.12, 9.28, 1.8], "O99": [5.14, -0.52, 1.96], "O100": [1.11, 9.32, 5.44], "O101": [5.18, 4.52, 10.42], "O102": [0.42, 0.77, 5.58], "O103": [10.32, 6.18, 10.9], "O104": [2.32, 10.29, 3.16]}}, "gap_in_hse06_ev": 2.2, "gap_in_r2scan_ev": 1.2, "levels": [{"charges": "−1/−2", "above_valence_edge_in_hse06_ev": 2.45, "below_conduction_edge_in_hse06_ev": -0.25, "above_valence_edge_in_r2scan_ev": 1.54, "notes_on_hse06": ["Here it lies above the conduction edge, so charge −2 is at best metastable."]}, {"charges": "−2/−3", "above_valence_edge_in_hse06_ev": 1.26, "below_conduction_edge_in_hse06_ev": 0.94, "above_valence_edge_in_r2scan_ev": 0.63}, {"charges": "−1/−3", "above_valence_edge_in_hse06_ev": 1.85, "below_conduction_edge_in_hse06_ev": 0.35, "above_valence_edge_in_r2scan_ev": 1.08}], "vertical_levels": [{"from_charge": "−2", "to_charge": "−3", "above_valence_edge_in_hse06_ev": 3.12, "below_conduction_edge_in_hse06_ev": -0.92, "notes_on_hse06": ["Here it lies within the conduction band."]}, {"from_charge": "−3", "to_charge": "−2", "above_valence_edge_in_hse06_ev": 0.53, "below_conduction_edge_in_hse06_ev": 1.67}], "u_by_charge_in_hse06_ev": {"−2": -1.19}, "states_in_hse06": [{"charge": "−1", "unpaired_electrons": 0, "carriers": "on or beside the defect", "lowest_of_the_charges_tried_at_fermi_levels": "below 1.85 eV", "formation_energy_in_r2scan_ev": 6.52, "correction_included_in_hse06_ev": 0.31, "In_atoms_that_moved_over_1.2_angstrom_and_may_have_moved_the_defect": 1, "new_bonds_between_anions": ["O51–O100 at 1.47 Å"], "other_minima": [{"uncorrected_energy_over_this_in_hse06_ev": -0.1, "unpaired_electrons": 0, "carriers": "some trapped elsewhere in the film"}, {"uncorrected_energy_over_this_in_hse06_ev": 0.63, "unpaired_electrons": 0}, {"uncorrected_energy_over_this_in_hse06_ev": 1.31, "unpaired_electrons": 2, "carriers": "some trapped elsewhere in the film"}], "unpaired_electrons_tried_in_either_method": [0, 2], "starts": {"HSE06": 4, "r²SCAN": 26}, "largest_force_ev_per_angstrom": 0.01, "relaxed_positions_of_atoms_that_moved_over_0.15_angstrom": {"In5": [8.25, 6.17, 7.25], "In8": [1.08, 3.76, 4.53], "In10": [10.32, -1.45, 6.68], "In12": [6.07, 3.23, 8.99], "In13": [3.62, 3.66, 2.06], "In15": [4.22, 3.63, 5.49], "In17": [5.38, 0.99, 3.35], "In18": [9.54, 3.41, 7.12], "In25": [5.15, 9.08, 5.46], "In27": [1.01, 2.82, 10.74], "In30": [1.75, 0.64, 2.07], "In32": [10.74, 7.56, 9.18], "In33": [3.13, 5.49, 10.39], "In34": [4.75, 6.06, 7.29], "In35": [2.86, 6.6, 4.64], "In37": [2.2, 8.75, 7.21], "In38": [3.44, 8.58, 2.07], "In39": [9.89, 3.02, 2.25], "In40": [10.27, 0.56, 4.1], "In41": [2.88, 2.66, 8.19], "O43": [10.5, 7.25, 2.3], "O45": [11.66, 1.94, 3.37], "O46": [0.4, 9.62, 7.88], "O47": [2.74, 2.29, 6.15], "O51": [0.51, 6.57, 5.55], "O52": [3.55, 10.43, 6.23], "O54": [9.11, 1.12, 2.43], "O55": [1.49, 1.53, 9.15], "O56": [5.75, 5.14, 5.36], "O60": [1.47, 7.19, 8.48], "O62": [7.78, 4.26, 8.16], "O64": [3.31, 1.51, 3.48], "O68": [8.67, 2.2, 5.64], "O70": [1.89, 7.24, 2.93], "O71": [3.85, 7.72, 6.36], "O72": [5.25, 5.02, 2.31], "O73": [2.7, 2.21, 0.86], "O74": [2.9, 5.31, 6.32], "O77": [4.4, 1.7, 9.39], "O78": [6.81, 7.82, 5.13], "O79": [4.63, 3.91, 7.65], "O83": [-0.25, 10.49, 2.44], "O84": [10.14, 5.41, 8.21], "O86": [6.1, 10.68, 4.48], "O87": [9.92, 2.61, 9.01], "O88": [10.93, 4.59, 3.27], "O89": [7.5, 2.78, 10.55], "O90": [1.92, 4.28, 9.16], "O91": [10.53, 3.82, 0.47], "O94": [0.3, 3.83, 6.38], "O97": [5.78, 2.39, 4.84], "O100": [1.19, 7.87, 5.46], "O102": [0.58, -0.16, 5.37], "O104": [2.31, 9.96, 3.25]}}, {"charge": "−2", "unpaired_electrons": 1, "carriers": "on or beside the defect", "formation_energy_in_r2scan_ev": 8.05, "correction_included_in_hse06_ev": 0.79, "In_atoms_that_moved_over_1.2_angstrom_and_may_have_moved_the_defect": 1, "atoms_with_most_spin": [{"atom": "O102", "spin": 0.78, "from_where_the_vacancy_was_made_angstrom": 2.4, "bonds": "In at 2.17, In at 2.19, In at 2.47 Å"}, {"atom": "O100", "spin": 0.21, "from_where_the_vacancy_was_made_angstrom": 2.1, "bonds": "In at 2.10, In at 2.14, In at 2.24, In at 2.37 Å"}], "other_minima": [{"uncorrected_energy_over_this_in_hse06_ev": -0.23, "unpaired_electrons": 1, "carriers": "some trapped elsewhere in the film"}, {"uncorrected_energy_over_this_in_hse06_ev": 0.4, "unpaired_electrons": 1}], "unpaired_electrons_tried_in_either_method": [1], "starts": {"HSE06": 5, "r²SCAN": 18}, "largest_force_ev_per_angstrom": 0.011, "relaxed_positions_of_atoms_that_moved_over_0.15_angstrom": {"In3": [1.02, 5.41, 7.24], "In4": [9.2, 4.33, 9.93], "In5": [8.33, 6.03, 7.2], "In9": [8.38, 1.09, 9.44], "In10": [10.4, -1.5, 6.74], "In12": [6.07, 3.22, 8.97], "In13": [3.62, 3.74, 2.04], "In14": [6.06, 6.41, 3.66], "In15": [4.19, 3.64, 5.49], "In16": [9.58, 10.66, 0.99], "In17": [5.35, 1.05, 3.41], "In18": [9.64, 3.24, 7.08], "In22": [7.5, 0.38, 6.34], "In25": [5.09, 9.09, 5.42], "In26": [8.12, 8.81, 3.88], "In29": [7.52, 8.87, 8.45], "In30": [1.7, 0.79, 2.21], "In32": [10.83, 7.61, 9.27], "In33": [3.08, 5.49, 10.26], "In34": [4.74, 6.12, 7.22], "In38": [3.55, 8.88, 2.15], "In41": [2.9, 2.68, 8.25], "O44": [2.11, 7.22, 11.0], "O45": [11.56, 2.11, 3.33], "O46": [0.29, 9.69, 8.15], "O47": [3.0, 2.18, 6.3], "O50": [8.85, -0.44, 7.97], "O51": [0.71, 6.15, 5.12], "O53": [7.98, 10.81, 10.76], "O54": [9.01, 1.16, 2.52], "O55": [1.54, 1.53, 9.27], "O56": [5.77, 5.16, 5.35], "O57": [0.27, 1.15, 0.58], "O60": [1.33, 7.22, 8.14], "O61": [9.23, 7.85, 7.76], "O62": [7.79, 4.18, 8.1], "O64": [3.3, 1.64, 3.59], "O68": [8.7, 2.1, 5.58], "O70": [1.96, 7.48, 2.81], "O72": [5.27, 5.06, 2.28], "O74": [2.98, 5.28, 6.31], "O75": [2.08, 4.78, 0.84], "O77": [4.43, 1.74, 9.43], "O78": [6.79, 7.86, 5.12], "O79": [4.66, 3.98, 7.69], "O82": [4.21, 6.9, 9.17], "O84": [10.17, 5.17, 8.08], "O85": [6.06, 9.71, 7.24], "O86": [6.1, 10.71, 4.49], "O87": [9.84, 2.42, 8.95], "O89": [7.47, 2.79, 10.52], "O90": [1.86, 4.3, 9.07], "O91": [10.44, 3.72, 0.31], "O93": [10.64, 9.11, 10.76], "O95": [6.59, 6.81, 8.06], "O97": [5.8, 2.45, 4.85], "O100": [0.99, 9.56, 5.51], "O101": [5.07, 4.6, 10.51], "O102": [0.44, 0.69, 5.82], "O103": [10.28, 6.21, 10.73]}}, {"charge": "−3", "unpaired_electrons": 0, "lowest_of_the_charges_tried_at_fermi_levels": "above 1.85 eV", "formation_energy_in_r2scan_ev": 8.68, "correction_included_in_hse06_ev": 1.48, "In_atoms_that_moved_over_1.2_angstrom_and_may_have_moved_the_defect": 1, "other_minima": [{"uncorrected_energy_over_this_in_hse06_ev": 0.32, "unpaired_electrons": 0}], "unpaired_electrons_tried_in_either_method": [0], "starts": {"HSE06": 2, "r²SCAN": 13}, "largest_force_ev_per_angstrom": 0.021, "relaxed_positions_of_atoms_that_moved_over_0.15_angstrom": {"In3": [1.02, 5.38, 7.22], "In4": [9.2, 4.33, 9.93], "In5": [8.34, 6.04, 7.21], "In9": [8.39, 1.11, 9.43], "In10": [10.39, -1.44, 6.69], "In12": [6.06, 3.23, 8.97], "In13": [3.6, 3.74, 2.04], "In14": [6.03, 6.45, 3.68], "In15": [4.17, 3.73, 5.43], "In17": [5.33, 1.09, 3.4], "In18": [9.65, 3.25, 7.07], "In25": [5.12, 9.13, 5.44], "In26": [8.17, 8.79, 3.86], "In27": [1.03, 2.83, 10.72], "In29": [7.56, 8.9, 8.47], "In32": [10.86, 7.57, 9.22], "In33": [3.07, 5.49, 10.23], "In34": [4.81, 6.11, 7.25], "In35": [2.63, 6.81, 4.69], "In37": [2.2, 8.84, 7.17], "In38": [3.57, 8.9, 2.19], "In40": [10.21, 0.74, 4.24], "In41": [2.9, 2.67, 8.19], "O44": [2.08, 7.22, 10.94], "O45": [11.59, 2.08, 3.32], "O46": [0.37, 9.66, 7.99], "O47": [2.95, 2.26, 6.23], "O48": [2.91, 4.55, 3.83], "O50": [8.89, -0.41, 7.96], "O52": [3.61, 10.55, 6.28], "O53": [7.99, 10.8, 10.73], "O54": [9.07, 1.13, 2.51], "O55": [1.54, 1.51, 9.2], "O56": [5.82, 5.19, 5.36], "O60": [1.38, 7.15, 8.18], "O62": [7.79, 4.19, 8.11], "O63": [9.97, 8.15, 4.8], "O64": [3.3, 1.7, 3.54], "O68": [8.69, 2.12, 5.57], "O69": [5.32, 2.35, 1.59], "O70": [2.0, 7.48, 2.7], "O71": [3.93, 7.79, 6.45], "O72": [5.27, 5.07, 2.3], "O73": [2.69, 2.24, 0.86], "O74": [2.98, 5.38, 6.28], "O75": [2.09, 4.77, 0.81], "O77": [4.42, 1.74, 9.41], "O78": [6.82, 7.9, 5.1], "O79": [4.65, 3.99, 7.67], "O82": [4.25, 6.89, 9.22], "O84": [10.17, 5.18, 8.09], "O86": [6.03, 10.78, 4.52], "O87": [9.85, 2.44, 8.94], "O89": [7.48, 2.79, 10.52], "O90": [1.86, 4.26, 9.06], "O93": [10.65, 9.13, 10.62], "O95": [6.64, 6.82, 8.11], "O97": [5.78, 2.51, 4.82], "O100": [1.61, 8.58, 5.26], "O102": [0.49, 0.18, 5.56], "O103": [10.28, 6.21, 10.74]}}]}